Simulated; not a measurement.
{"formula": "Ti5Ru4Ir", "space_group": "P4/mmm", "property": "optical response and colour of a metal", "method": {"name": "r²SCAN", "program": "dft", "known_error": "In our tests on 21 metals, its reflectance near 633 nm missed the measured one by 4 percentage points in the median, but by 19 to 28 in copper, TiN and AuAl₂, and in an earlier test by 38 in VN."}, "notes": ["The spectrum is that of independent particles, without local fields or spin–orbit coupling. The free electrons' damping isn't calculated, but taken as 0.1 eV. The transitions between bands are smeared by 0.1 eV, and their lifetimes, which would smooth peaks and dips, are left out.", "A reflectance is a flat surface's at normal incidence, and the colour is that of its mirror reflection in daylight. They and ε are means over polarisations. The film is free-standing and has that mean ε, and the sunlight is AM1.5G. The sphere is far smaller than the wavelength, and a value for a range is a mean over photon energy.", "These are the figures of the magnetic order that is given, and can change much with that order. The plasma energy and colour can be far off if the moments are false.", "The lowest plasmon is taken as the first energy at which ε₁ rises through zero with an ε₂ under 2, or under 5 if that zero is sharp. The strongest peak of energy loss can lie far higher. Over 8 eV ε₁ often grazes zero, so the plasmon can be many eV wide, and another zero could have counted. Its energy hasn't been tested against measurement."], "caution": "The crystal's structure or ground state is in some doubt; see the notes after the results.", "structure": {"cell": {"a": 3.075, "c": 15.322}, "sites": [["Ti", "1a", 0, 0, 0], ["Ti", "2g", 0, 0, 0.1986], ["Ti", "2g", 0, 0, 0.3969], ["Ru", "2h", 0.5, 0.5, 0.1], ["Ru", "2h", 0.5, 0.5, 0.3], ["Ir", "1d", 0.5, 0.5, 0.5]], "relaxed_in": "r²SCAN", "starting_structure": "a calculated one from the Alexandria database"}, "values": {"unscreened_plasma_energy_of_free_electrons_eV": 3.92, "least_unscreened_plasma_energy_over_polarisations_eV": 3.53, "polarisation_of_plasmon_and_onset": "across c", "lowest_plasmon_eV": 10.97, "interband_onset_eV": null, "reflectance_percent": {"450 nm": 62, "550 nm": 57, "633 nm": 58, "650 nm": 58}, "permittivity_at_633_nm": {"ε1": 20, "ε2": 35}, "interband_ε2": {"0.5 eV": 41, "0.75 eV": 29, "1 eV": 22, "1.25 eV": 18, "1.5 eV": 20, "2 eV": 35, "3 eV": 28, "5 eV": 14}, "colour_CIELAB": {"L*": 81, "a*": 1, "b*": -3, "C*": 3}, "sunlight_absorbed_by_an_opaque_piece_percent": 44, "daylight_through_a_10_nm_film_percent": 12, "width_of_hyperbolic_range_eV": 0.0, "absorption_of_a_small_sphere_in_water_um2_per_um3": {"400 to 700 nm": 6.8, "700 to 1350 nm": 3.4}, "mean_interband_ε2_from_800_to_2500_nm": 24}, "ground_state": {"method": "r²SCAN", "program": "dft", "energy_above_hull_meV_per_atom": 15, "magnetic_order": "ferromagnetic", "kind_of_order_is_decided_in_this_method": false}, "notes_on_the_results": {"notes": ["The free electrons' plasma energy is 3.92 eV (4.1 across c and 3.5 along c). The plasmon is given for light polarised across c, where the crystal conducts best. That polarisation's ε₁ first rises through zero at 0.89 eV, but with an ε₂ of 27 that is too damped to count as a plasmon. The lowest zero that is sharp, or has little loss, is the plasmon at 10.97 eV.", "Up to 8 eV, the mean ε₂ of the transitions between bands has a local peak of 38 at 2.6 eV. For light polarised across c, the ε₂ of the transitions between bands is already over 1 at 0.3 eV, the lowest energy that is looked at, so no onset is given. A clear window, in which it stays under 1 just above the plasmon, is looked for only where the plasmon lies under 5 eV.", "Between 0.5 and 5 eV, a small sphere of it in water absorbs with its most prominent peak at 1.08 eV, where its cross-section for each volume is 4.1 μm² per μm³ and ε is 7.4 + 21i for the polarisation that absorbs most. By 5 eV that cross-section has risen further, to 31. The sphere's plasmon needs ε₁ near −3.5 and a small ε₂.", "From 0.76 eV to 0.88 eV, ε₁ is negative for one polarisation and positive for another, and that is the widest of several such stretches. But to count as hyperbolic it has to be larger in size than ε₂ in both, and no such range is 0.05 eV wide. Within that stretch it comes nearest at 0.83 eV, where ε is −2.5 + 29i across c and 2.7 + 30i along c.", "The remaining notes are on the crystal's structure and ground state.", "The magnetic order is undecided, since the lowest states are too close to rank with confidence. DFT often gives a metal weak moments that the real one lacks, so this one's may not be real.", "The moments vanish in a run with spin–orbit coupling, so the magnetic order that is given may exist only without it."]}, "run_times": {"this_property": ["r²SCAN single point with independent-particle optics (10 atoms, 676 k-points, 338-point k-mesh for the optics, 168 bands, k·p interpolation between the k-points, spin-polarised): 97 s on 16 vCPUs (AMD EPYC)."]}}